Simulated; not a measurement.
{"material": "amorphous Ge₀.₈Ga₀.₂O₁.₉ on GaN", "family": "amorphous insulators on GaN and silicon carbide", "design": {"channel": "GaN", "host": "Ge", "guest": "Ga", "share": 0.2, "nitrogen": 0}, "what": "one cell of amorphous Ge₀.₈Ga₀.₂O₁.₉", "formula": "Ga8Ge32O76", "method": "Quenched from the melt with the learned potential PET-MAD, which also gave the vibrations, and relaxed with its cell in r²SCAN (our DFT code). The gap with vibrations is from one snapshot, so its difference from the gap at rest is noisy. A gap is at Γ. It passes over one filled level for every 20 anions, and up to as many empty ones that are spread over fewer than ten atoms. The optical permittivity is from r²SCAN in VASP.", "check_against_measurements": {"summary": "Barriers for holes were compared with 18 photoemission values from three groups, mostly of simple oxides on GaN. A change of insulator within one group's values was 0.63 eV off, against 1.03 eV for predicting no change, but among the metal oxides alone it was hardly better than predicting no change. Barriers for electrons failed the same check (1.6 eV off, no better than no change), and oxynitrides, the interface's own dipole and the other properties are unchecked.", "properties": {"barrier for holes": {"bar": "missed, with an error in a change of 0.63 eV, where 0.5 was allowed and predicting no change gives 1.03", "least_change_taken_as_resolved": "0.65 eV"}}, "failed": {"barrier for electrons": "an error in a change of 1.63 eV, against a bar of 0.50 and 1.60 for predicting no change"}}, "known_limit": "Against 12 measured cases on GaN and SiC, ten of this method's conduction edges were within about 0.8 eV, as often high as low. MgO's was about 3 eV too low, and that of an oxide of Al and Ti 1.5 eV too high. So a change in the barrier for electrons between insulators was no better than predicting none.", "caveats": ["By our own rule, a cell is partly crystallised if its cations' strongest Bragg peak is over half a perfect crystal's. Glassy ones have 0.15 to 0.4 of it, and some lie between.", "The hybrid's gaps of these glasses can miss those of real films by about 2 eV either way. Silica's is 9.9 eV against a measured 8.9 (Afanas'ev and Stesmans, 2000), and MgO's barriers on GaN are 2.3 eV for holes and 0.1 for electrons, against a measured 1.2 and 2.8 (Supardan and colleagues, 2019)."], "quench_ps": 14.7, "partly_crystallised": false, "density_g_cm3": 4.094, "optical_permittivity_zz": 2.883, "gap_ev": {"r2scan": 3.342, "hse06": 4.538, "dielectric_dependent_pbe0": 6.307, "dielectric_dependent_pbe0_with_vibrations": 5.79}, "cations": {"Ga": {"anions_around": 4.375, "median_bond_angstrom": 1.883}, "Ge": {"anions_around": 4.125, "median_bond_angstrom": 1.754}}, "largest_force_left_ev_angstrom": 0.058, "structure_from_learned_potential": {"lattice_angstrom": [[11.849, 0.0, 0.0], [0.0, 11.849, 0.0], [0.0, 0.0, 11.849]], "sites_fractional": [["O", 0.0539, 0.8991, 0.5209], ["O", 0.2663, 0.1668, 0.2642], ["O", 0.9604, 0.4076, 0.7648], ["O", 0.475, 0.1243, 0.753], ["Ge", 0.3325, 0.6846, 0.0012], ["Ge", 0.8085, 0.9201, 0.2516], ["Ga", 0.9449, 0.2539, 0.4176], ["Ge", 0.914, 0.5537, 0.1009], ["O", 0.1964, 0.7104, 0.5146], ["O", 0.9877, 0.7816, 0.9298], ["O", 0.3473, 0.8294, 0.6909], ["Ge", 0.7209, 0.7325, 0.1117], ["O", 0.6126, 0.6175, 0.2726], ["O", 0.3025, 0.8877, 0.457], ["Ga", 0.5258, 0.4266, 0.9309], ["Ge", 0.4557, 0.7978, 0.7883], ["Ga", 0.8781, 0.5439, 0.705], ["O", 0.261, 0.5567, 0.0322], ["O", 0.1953, 0.3759, 0.8297], ["Ge", 0.9695, 0.9939, 0.4388], ["O", 0.9439, 0.7079, 0.3798], ["Ge", 0.9621, 0.2785, 0.6711], ["O", 0.6168, 0.6445, 0.0603], ["Ge", 0.5734, 0.039, 0.821], ["O", 0.4307, 0.096, 0.0859], ["O", 0.8551, 0.1952, 0.7279], ["Ge", 0.4304, 0.4297, 0.3701], ["O", 0.4079, 0.7074, 0.1273], ["O", 0.7667, 0.7934, 0.9841], ["O", 0.6921, 0.0177, 0.7368], ["O", 0.2819, 0.1713, 0.8555], ["O", 0.4395, 0.6896, 0.5127], ["O", 0.8681, 0.5734, 0.9634], ["Ge", 0.3293, 0.7788, 0.5525], ["O", 0.2874, 0.3243, 0.0518], ["O", 0.8591, 0.2503, 0.2897], ["O", 0.2665, 0.951, 0.1785], ["O", 0.0501, 0.0128, 0.0669], ["O", 0.6568, 0.1692, 0.3747], ["Ge", 0.9917, 0.7303, 0.2413], ["Ge", 0.9575, 0.3151, 0.0995], ["Ge", 0.834, 0.0498, 0.7584], ["O", 0.1246, 0.7992, 0.2677], ["Ge", 0.3221, 0.3017, 0.9096], ["O", 0.9723, 0.5987, 0.5888], ["O", 0.0746, 0.0046, 0.3339], ["O", 0.4494, 0.2916, 0.3244], ["O", 0.5273, 0.5247, 0.6629], ["Ge", 0.509, 0.168, 0.3853], ["O", 0.074, 0.5818, 0.8351], ["Ge", 0.1078, 0.7254, 0.8676], ["Ge", 0.1759, 0.2764, 0.2506], ["Ge", 0.5126, 0.6029, 0.1598], ["O", 0.8737, 0.0189, 0.8983], ["O", 0.8799, 0.4242, 0.1615], ["O", 0.3074, 0.4479, 0.4483], ["O", 0.6694, 0.6606, 0.5092], ["O", 0.3543, 0.3137, 0.6445], ["Ge", 0.3543, 0.0614, 0.2074], ["Ga", 0.1615, 0.8445, 0.4146], ["O", 0.7629, 0.4689, 0.6432], ["Ge", 0.9644, 0.0944, 0.9851], ["O", 0.0972, 0.2189, 0.6797], ["Ge", 0.6376, 0.4339, 0.7074], ["O", 0.6516, 0.449, 0.8541], ["O", 0.5605, 0.4619, 0.4335], ["O", 0.0288, 0.4152, 0.0078], ["O", 0.4867, 0.2749, 0.9603], ["Ge", 0.1483, 0.1403, 0.797], ["O", 0.151, 0.4544, 0.6012], ["O", 0.0623, 0.2395, 0.1684], ["O", 0.0513, 0.1831, 0.9014], ["Ge", 0.5536, 0.6564, 0.601], ["Ge", 0.6664, 0.5627, 0.3991], ["O", 0.8078, 0.5139, 0.3979], ["O", 0.64, 0.2321, 0.1474], ["Ga", 0.1123, 0.9519, 0.1913], ["O", 0.0374, 0.6227, 0.1488], ["O", 0.9393, 0.3451, 0.5417], ["O", 0.8291, 0.6525, 0.1791], ["O", 0.2741, 0.5957, 0.7088], ["Ge", 0.7358, 0.1779, 0.2502], ["Ga", 0.053, 0.9108, 0.6808], ["Ge", 0.8585, 0.7116, 0.9042], ["Ga", 0.2987, 0.445, 0.7053], ["Ge", 0.1595, 0.4261, 0.4575], ["Ge", 0.0688, 0.4373, 0.8683], ["O", 0.4068, 0.5169, 0.2481], ["O", 0.1017, 0.7649, 0.7233], ["O", 0.9077, 0.9568, 0.6741], ["O", 0.1127, 0.294, 0.3909], ["Ge", 0.4734, 0.2286, 0.6487], ["O", 0.6281, 0.0913, 0.9489], ["O", 0.5723, 0.7545, 0.7079], ["Ge", 0.3193, 0.4537, 0.1217], ["O", 0.4727, 0.1491, 0.5245], ["O", 0.2234, 0.4144, 0.2332], ["O", 0.7818, 0.0502, 0.191], ["O", 0.1465, 0.9986, 0.7639], ["O", 0.4276, 0.6911, 0.8879], ["Ga", 0.1395, 0.6214, 0.6339], ["O", 0.2186, 0.768, 0.9536], ["O", 0.4996, 0.917, 0.8608], ["O", 0.693, 0.8367, 0.2126], ["O", 0.9477, 0.1237, 0.4977], ["Ge", 0.9364, 0.5748, 0.4445], ["O", 0.0567, 0.5089, 0.3871], ["O", 0.3949, 0.4169, 0.8438], ["Ge", 0.5506, 0.1698, 0.0452], ["O", 0.6028, 0.2985, 0.6632], ["O", 0.9294, 0.8571, 0.1889], ["O", 0.8344, 0.6772, 0.7661], ["O", 0.8794, 0.2067, 0.0413], ["O", 0.4611, 0.0515, 0.3093], ["O", 0.8395, 0.9361, 0.395], ["O", 0.4731, 0.4806, 0.0674]]}, "structure_after_r2scan": {"lattice_angstrom": [[11.655, 0.001, -0.463], [0.001, 12.025, 0.09], [-0.463, 0.09, 11.878]], "sites_fractional": [["O", 0.0523, 0.9009, 0.5256], ["O", 0.2657, 0.162, 0.2675], ["O", 0.9613, 0.4045, 0.7596], ["O", 0.4622, 0.1114, 0.7446], ["Ge", 0.333, 0.6809, 1.0], ["Ge", 0.8038, 0.9209, 0.2394], ["Ga", 0.9536, 0.2555, 0.4146], ["Ge", 0.9175, 0.5562, 0.0936], ["O", 0.1915, 0.7131, 0.5149], ["O", 0.979, 0.778, 0.9203], ["O", 0.3496, 0.8254, 0.6908], ["Ge", 0.7193, 0.7336, 0.094], ["O", 0.6149, 0.6252, 0.2839], ["O", 0.3032, 0.8866, 0.4578], ["Ga", 0.5317, 0.4285, 0.9429], ["Ge", 0.4605, 0.7908, 0.7936], ["Ga", 0.8782, 0.5408, 0.6952], ["O", 0.2625, 0.5535, 0.0277], ["O", 0.1945, 0.3757, 0.8307], ["Ge", 0.9676, 0.9934, 0.4352], ["O", 0.9502, 0.7076, 0.3721], ["Ge", 0.9588, 0.278, 0.669], ["O", 0.6178, 0.6328, 0.064], ["Ge", 0.5698, 0.0352, 0.8207], ["O", 0.4257, 0.0975, 0.0863], ["O", 0.8501, 0.1946, 0.717], ["Ge", 0.4306, 0.4323, 0.3703], ["O", 0.4134, 0.7067, 0.1276], ["O", 0.7516, 0.7842, 0.9607], ["O", 0.6828, 0.0218, 0.7339], ["O", 0.2862, 0.1735, 0.8618], ["O", 0.4383, 0.6857, 0.5184], ["O", 0.8646, 0.5735, 0.9546], ["Ge", 0.3306, 0.7767, 0.5524], ["O", 0.2919, 0.3242, 0.0527], ["O", 0.8623, 0.2552, 0.2836], ["O", 0.2708, 0.9524, 0.184], ["O", 0.0459, 0.0194, 0.0737], ["O", 0.6668, 0.1806, 0.3799], ["Ge", 0.9897, 0.7322, 0.2331], ["Ge", 0.9548, 0.3195, 0.0915], ["Ge", 0.8293, 0.052, 0.7511], ["O", 0.1249, 0.8012, 0.2658], ["Ge", 0.3255, 0.3047, 0.9124], ["O", 0.9746, 0.5968, 0.5861], ["O", 0.0772, 0.9945, 0.339], ["O", 0.4508, 0.299, 0.3191], ["O", 0.5258, 0.5178, 0.6688], ["Ge", 0.5168, 0.1797, 0.3877], ["O", 0.0681, 0.5803, 0.8321], ["Ge", 0.0997, 0.7222, 0.8653], ["Ge", 0.1805, 0.2763, 0.2531], ["Ge", 0.5172, 0.6011, 0.1655], ["O", 0.8719, 0.0232, 0.8936], ["O", 0.8812, 0.4279, 0.151], ["O", 0.314, 0.4499, 0.4505], ["O", 0.672, 0.6549, 0.5263], ["O", 0.3494, 0.3148, 0.6536], ["Ge", 0.3578, 0.0646, 0.2091], ["Ga", 0.1548, 0.8512, 0.4155], ["O", 0.7575, 0.4554, 0.6509], ["Ge", 0.9639, 0.1018, 0.982], ["O", 0.0942, 0.2145, 0.6815], ["Ge", 0.6382, 0.4281, 0.7239], ["O", 0.657, 0.45, 0.8699], ["O", 0.5643, 0.4614, 0.4409], ["O", 0.0306, 0.4169, 0.0055], ["O", 0.4874, 0.2755, 0.9593], ["Ge", 0.1489, 0.1378, 0.8023], ["O", 0.1577, 0.4557, 0.5996], ["O", 0.0595, 0.2425, 0.1692], ["O", 0.055, 0.1833, 0.9021], ["Ge", 0.5561, 0.6491, 0.6122], ["Ge", 0.6661, 0.5646, 0.4121], ["O", 0.8077, 0.5177, 0.4036], ["O", 0.6368, 0.2339, 0.147], ["Ga", 0.1154, 0.9517, 0.1948], ["O", 0.0424, 0.6261, 0.1472], ["O", 0.9389, 0.3424, 0.5366], ["O", 0.8358, 0.6575, 0.1668], ["O", 0.2744, 0.5969, 0.717], ["Ge", 0.736, 0.1805, 0.2539], ["Ga", 0.0489, 0.9125, 0.6831], ["Ge", 0.8482, 0.7067, 0.8887], ["Ga", 0.2993, 0.4478, 0.7099], ["Ge", 0.1658, 0.4264, 0.4588], ["Ge", 0.071, 0.4375, 0.8691], ["O", 0.4064, 0.5222, 0.2496], ["O", 0.0963, 0.7657, 0.7227], ["O", 0.9007, 0.9599, 0.6708], ["O", 0.1209, 0.2952, 0.3916], ["Ge", 0.468, 0.2287, 0.6559], ["O", 0.6227, 0.0883, 0.9521], ["O", 0.577, 0.7417, 0.7229], ["Ge", 0.3227, 0.451, 0.1224], ["O", 0.4767, 0.1701, 0.523], ["O", 0.2289, 0.4107, 0.231], ["O", 0.7739, 0.0551, 0.1917], ["O", 0.1443, 0.9976, 0.7735], ["O", 0.4289, 0.6894, 0.894], ["Ga", 0.1398, 0.6275, 0.6344], ["O", 0.2153, 0.7651, 0.9544], ["O", 0.508, 0.91, 0.8627], ["O", 0.6881, 0.839, 0.1867], ["O", 0.9487, 0.1225, 0.4869], ["Ge", 0.9424, 0.5774, 0.4386], ["O", 0.0561, 0.5058, 0.3842], ["O", 0.3948, 0.4241, 0.8517], ["Ge", 0.5472, 0.1653, 0.0442], ["O", 0.5994, 0.2913, 0.6975], ["O", 0.9239, 0.8603, 0.1811], ["O", 0.8269, 0.6706, 0.7498], ["O", 0.8764, 0.2133, 0.0266], ["O", 0.4728, 0.0611, 0.3132], ["O", 0.8378, 0.9298, 0.3851], ["O", 0.4793, 0.4747, 0.0786]]}, "run_times": ["r²SCAN and HSE06 on the channel's crystal in our DFT code (4 atoms): 11 s on 16 vCPUs (Intel Xeon).", "melt, quench and vibrations of the glass with PET-MAD, 6 runs (116 atoms): 2,028 to 2,430 s each on 4 vCPUs (AMD EPYC).", "r²SCAN relaxation of the glass in our DFT code, 6 runs (116 atoms): 195 to 806 s each on 16 vCPUs (Intel Xeon).", "levels of the glass in our DFT code, once with HSE06 and twice with dielectric-dependent PBE0, 6 runs (116 atoms): 543 to 929 s each on 16 vCPUs (AMD EPYC, Intel Xeon).", "melt and quench of the insulator on the channel with PET-MAD, 10 runs (293 atoms): 1,124 to 2,746 s each on 16 vCPUs (AMD EPYC).", "r²SCAN relaxation of the stack in our DFT code, 10 runs (383 atoms): 387 to 707 s each on 16 vCPUs (Intel Xeon)."]}